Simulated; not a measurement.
{"formula": "Cu3ZrTe4", "space_group": "P-43m", "property": "plasma frequency and Fermi velocity", "method": {"name": "r²SCAN+rVV10", "program": "The DFT code and BoltzTraP2 26.3.1", "known_error": "In our tests on 28 metals, its plasma frequencies missed the measured ones by 13% in the median and were mostly too high, most of all in the magnets Fe and FeSn, at 1.7 and 2.6 times the measured."}, "notes": ["BoltzTraP2 interpolated the bands from 56 irreducible k-points. The sums over the Fermi surface are at 300 K, without spin–orbit coupling. The plasma frequency is Drude's, unscreened. All electrons are taken to have one mean free path λ, which isn't calculated. Correlations that make electrons heavier are left out."], "values": {"plasma_frequency_eV": 2.43, "rms_fermi_velocity_1e5_m_per_s": 2.86, "resistivity_times_mean_free_path_1e-16_ohm_m2": 24.7}, "structure": {"cell": {"a": 5.933}, "sites": [["Cu", "3c", 0, 0.5, 0.5], ["Zr", "1b", 0.5, 0.5, 0.5], ["Te", "4e", 0.2327, 0.2327, 0.2327]], "relaxed_in": "r²SCAN+rVV10", "starting_structure": "a calculated one from the Alexandria database"}, "ground_state": {"method": "r²SCAN+rVV10", "program": "dft", "energy_above_hull_meV_per_atom": 68, "magnetic_order": "none"}, "notes_on_the_results": {"notes": ["On their own k-mesh, these sums have 0.72 states per eV and atom at the Fermi level."]}, "run_times": {"this_property": ["r²SCAN+rVV10 single point with band energies, 2 runs (8 atoms, 256 k-points): 17 s (bands at 28 k-points) and 22 s (bands at 56 k-points) on 4 vCPUs (AMD EPYC).", "BoltzTraP2, band interpolation and Boltzmann transport, 2 runs (8 atoms, 3 bands): 2 s (28 irreducible k-points) and 2 s (56 irreducible k-points) on 4 vCPUs (AMD EPYC).", "r²SCAN+rVV10 single point with band energies (8 atoms, 256 k-points, bands at 320 k-points): 27 s on 16 vCPUs (AMD EPYC).", "Together these used 10 vCPU-minutes."]}}